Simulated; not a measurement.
{"formula": "BiTaO4", "space_group": "P-1", "property": "Seebeck coefficient against doping and temperature", "of": {"carriers": "electrons"}, "method": {"name": "Boltzmann equation at a constant relaxation time, on r²SCAN's bands with spin–orbit coupling", "program": "The DFT code and BoltzTraP2 26.3.1"}, "notes": ["BoltzTraP2 interpolated the bands from 293 k-points that symmetry leaves distinct, and misses further points near the edges by about 2 meV.", "Each mass is that of one parabolic band with as many electrons and the same conductivity or Seebeck coefficient.", "The values without an axis are for grains of all orientations side by side. In so low a symmetry the axes are the conductivity's principal ones, which are found anew at each doping and temperature.", "While one sign of carrier conducts, the coefficient depends on how the relaxation time changes with energy, and not on its length. The second set of values has scattering in proportion to the density of states, which in doped crystals missed measurements by more, nearly always falling short, and sometimes had the wrong sign.", "The highest power factor is sought among the dopings of 10¹⁷ to 10²¹ per cm³ that give the coefficient the carriers' own sign, and leave the Fermi level within 0.5 eV of the gap.", "Doping only moves the Fermi level in the static crystal's bands, which is crude at 10²¹ per cm³. Phonon drag and polarons are left out, and whether the crystal can be so doped or so heated isn't calculated.", "The remaining notes are on the crystal's structure and ground state.", "A real form can lie above another if it is made at high pressure or temperature. DFT can also misrank two forms, as r²SCAN puts rutile above anatase, and hcp Co above bcc.", "With spin–orbit coupling a gap in r²SCAN is usually too narrow, so it needn't be nearer the real one than the gap without."], "caution": "Some of these results are doubtful; see the notes after them.", "structure": {"cell": {"a": 5.59, "b": 7.694, "c": 7.805, "alpha": 102.68, "beta": 90.16, "gamma": 93.5}, "sites": [["Bi", "2i", 0.2136, 0.1664, 0.384], ["Bi", "2i", 0.2678, 0.1187, 0.8789], ["Ta", "2i", 0.2585, 0.675, 0.3097], ["Ta", "2i", 0.2752, 0.6568, 0.8083], ["O", "2i", 0.0449, 0.8479, 0.8551], ["O", "2i", 0.0629, 0.8928, 0.3271], ["O", "2i", 0.0575, 0.4556, 0.781], ["O", "2i", 0.2075, 0.6705, 0.5493], ["O", "2i", 0.3408, 0.6838, 0.0531], ["O", "2i", 0.4253, 0.4522, 0.2705], ["O", "2i", 0.4559, 0.1662, 0.6359], ["O", "2i", 0.4893, 0.1058, 0.1783]], "relaxed_in": "r²SCAN", "starting_structure": "a calculated one from the Materials Project"}, "values": {"net_doping_per_cm3": [1e+18, 1e+19, 1e+20, 1e+21], "seebeck_coefficient_microvolt_per_K": {"300 K": [-638, -441, -249, -85], "600 K": [-715, -516, -319, -126], "900 K": [-749, -550, -352, -154]}, "seebeck_coefficient_with_scattering_by_density_of_states_microvolt_per_K": {"300 K": [-571, -374, -184, -47], "600 K": [-666, -468, -272, -94], "900 K": [-714, -516, -318, -128]}, "seebeck_coefficient_by_axis_microvolt_per_K": {"best conducting": {"300 K": [-629, -431, -240, -76], "600 K": [-705, -506, -309, -116], "900 K": [-737, -538, -340, -141]}, "second": {"300 K": [-639, -441, -247, -83], "600 K": [-713, -514, -317, -127], "900 K": [-750, -552, -354, -160]}, "third": {"300 K": [-672, -474, -282, -108], "600 K": [-743, -545, -347, -147], "900 K": [-771, -572, -374, -172]}}, "conductivity_over_relaxation_time_1e18_per_ohm_m_s": {"300 K": [0.015, 0.15, 1.4, 11], "600 K": [0.011, 0.11, 1.0, 8.6], "900 K": [0.0081, 0.081, 0.8, 6.8]}, "conductivity_over_relaxation_time_by_axis_1e18_per_ohm_m_s": {"best conducting": {"300 K": [0.023, 0.23, 2.2, 16], "600 K": [0.015, 0.15, 1.5, 12], "900 K": [0.011, 0.11, 1.1, 9.0]}, "second": {"300 K": [0.014, 0.14, 1.4, 10], "600 K": [0.01, 0.1, 1.0, 8.3], "900 K": [0.0079, 0.079, 0.78, 6.7]}, "third": {"300 K": [0.0065, 0.065, 0.66, 6.7], "600 K": [0.0062, 0.062, 0.61, 5.7], "900 K": [0.0053, 0.053, 0.53, 4.8]}}, "fermi_level_above_the_conduction_band_bottom_eV": {"300 K": [-0.13, -0.07, 0.0, 0.09], "600 K": [-0.32, -0.2, -0.08, 0.07], "900 K": [-0.53, -0.35, -0.17, 0.03]}, "conductivity_mass_in_electron_masses": {"300 K": [1.9, 1.9, 2.0, 2.5], "600 K": [2.6, 2.7, 2.7, 3.3], "900 K": [3.5, 3.5, 3.5, 4.1]}, "seebeck_mass_in_electron_masses": {"300 K": [3.1, 3.1, 3.1, 3.0], "600 K": [2.8, 2.8, 2.8, 2.4], "900 K": [2.4, 2.4, 2.4, 2.1]}, "highest_power_factor_over_relaxation_time_1e10_W_per_m_K2_s": {"300 K": 11, "600 K": 16, "900 K": 17}, "doping_at_that_power_factor_per_cm3": {"300 K": 3e+20, "600 K": 5e+20, "900 K": 6e+20}, "seebeck_coefficient_at_that_power_factor_microvolt_per_K": {"300 K": -157, "600 K": -186, "900 K": -194}, "gap_of_these_bands_eV": 3.04}, "ground_state": {"method": "r²SCAN", "program": "dft", "energy_above_hull_meV_per_atom": 9, "magnetic_order": "none"}, "notes_on_the_results": {"notes": ["The bands have a gap of 3.04 eV, against a gap of 3.39 eV without spin–orbit coupling.", "Within 0.3 eV of their bottom, the conduction bands have minima at the zone-boundary point k = (0, 0.5, 0) (one valley), at a point near k = (0.35, 0.44, 0) (2 valleys, 0.27 eV higher) and at the zone-boundary point k = (0, 0.5, 0) (one valley, 0.28 eV higher). Here k is in the reciprocal axes of the conventional cell. Valleys with a barrier of under 15 meV between them count as one.", "The remaining notes are on the crystal's structure and ground state.", "The crystal lies 9 meV per atom above another structure of this formula, a measured one (COD 1532721) in space group Pnna.", "Without spin–orbit coupling, a wide gap in r²SCAN of an oxide of Bi is typically within about 10% of the measured edge of absorption."], "on_the_method": {"known_error": "In our only tests with gaps over 1 eV in r²SCAN, on three oxides and TiCoSb, whose gaps reach 2.2 eV, it fell short of all 14 measured coefficients, typically by a third."}}, "run_times": {"this_property": ["r²SCAN+SOC single point with band energies, 4 runs (24 atoms, 36 k-points): from 29 s (bands at 20 k-points) to 82 s (bands at 121 k-points) on 16 vCPUs (AMD EPYC), summing to 3.9 min.", "BoltzTraP2, band interpolation and Boltzmann transport (24 atoms, 15 bands, 293 irreducible k-points): 6 s on 4 vCPUs (Intel Xeon).", "BoltzTraP2, band interpolation and search for valleys (24 atoms, 15 bands, 293 irreducible k-points): 3 s on 4 vCPUs (Intel Xeon).", "Together these used 64 vCPU-minutes."]}}